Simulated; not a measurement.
{"material": "amorphous Al₀.₇Sc₀.₃O₁.₂₉N₀.₁₄ on Ga₂AsP", "family": "amorphous insulators on silicon, germanium and other cubic channels", "design": {"channel": "Ga2AsP", "host": "Al", "guest": "Sc", "share": 0.3, "nitrogen": 0.1}, "what": "one periodic stack of amorphous Al₀.₇Sc₀.₃O₁.₂₉N₀.₁₄ and Ga₂AsP(001), with two interfaces", "formula": "Al42Ga48Sc18As20N10O87P20", "method": "A stack is periodic, with two abrupt interfaces on Ga₂AsP(001), and has no native oxide, interlayer, hydrogen or fixed charge. Both of the channel's faces end in Ga. The insulator has just enough extra anions to take the electrons of the faces' cut bonds. The channel is an unstrained, ordered cell of eight atoms, and not a random alloy. The insulator was melted and quenched between the faces by the learned potential PET-MAD, with every mass set to 25 u, under restraints that keep the channel whole, its back bonds free of anions, the anions apart and the film unpolarised. Then r²SCAN relaxed it for up to about eight steps at one k-point, with the channel's inner planes held, and lined up the two sides by the potentials at their atoms. The insulator's edges are medians over 6 cells of the glass alone, which PET-MAD quenched and r²SCAN relaxed. They are from PBE0 with 1/ε∞ of exact exchange, in one snapshot of PET-MAD's zero-point and 300 K vibrations. The channel's edges are HSE06's at r²SCAN's lattice, with the valence edge raised as spin–orbit coupling raises r²SCAN's. The code is our DFT code, but for the channel's lattice and spin–orbit shift and the glass's ε∞, which are VASP's.", "check_against_measurements": {"summary": "This method failed its check, against internal photoemission from one group on 12 channels and photoemission from seven groups on silicon. Between channels, a change in the insulator's conduction edge over the channel's valence edge was 0.68 eV off (root mean square), where 0.5 was allowed and predicting no change gives 0.70. A change of insulator was 0.69 eV off for electrons, against 0.64, and 0.87 for holes, against 0.92. Without silica, both were about twice as far off as predicting no change. Against internal photoemission, the conduction edges of insulators other than silica lay 0.5 eV too low on silicon, on average, and 0.5 eV too high on germanium. Barriers for holes were 0.7 eV too high on average, and Al₂O₃'s and HfO₂'s on silicon 0.9 to 2.3 eV too high. Nine of the alloy channels weren't compared, SiGe among them. The channel's gap, which the barrier for electrons subtracts, is unchecked, as are the density, the permittivity and the bonds.", "properties": {}}, "caveats": ["The potential feels no long-range field, and it sets where the ions near the interface end up, and so the interface's dipole. Melting eight pairs again in r²SCAN moved their mean barriers by up to 0.7 eV, and the standard errors leave that out.", "A stack has a gap if r²SCAN gives it over 0.3 eV at its one k-point. The others are averaged in, and the mean is unsound if they are the majority.", "By our own rule, a cell is partly crystallised if its cations' strongest Bragg peak is over half a perfect crystal's. Glassy ones have 0.15 to 0.4 of it, and some lie between.", "The hybrid's gaps of these glasses can miss those of real films by about 2 eV either way. Silica's is 9.9 eV against a measured 8.9 (Afanas'ev and Stesmans, 2000)."], "this_stack": {"electron_barrier_ev": 1.414, "hole_barrier_ev": 2.74, "r2scan_gap_at_one_k_point_ev": 1.859}, "mean_of_all_stacks": {"electron_barrier_ev": 1.739, "hole_barrier_ev": 2.416, "percent_with_a_gap": 100.0}, "partly_crystallised": false, "strongest_bragg_peak_of_the_cations": 0.171, "mean_atom_of_the_channel_faces": {"bonds_to_insulator_anions": 2.0, "bonds_to_insulator_cations": 0.312, "bonds_along_the_face": 0.0, "share_with_under_four_bonds": 0.0}, "largest_force_left_ev_angstrom": 0.078, "quench_ps": 13.8, "structure_from_learned_potential": {"lattice_angstrom": [[11.115, 0.0, 0.0], [0.0, 11.115, 0.0], [0.0, 0.0, 30.827]], "sites_fractional": [["Ga", 0.9611, 0.9601, 0.4512], ["Ga", 0.2562, 0.2357, 0.4441], ["Ga", 0.9913, 0.4468, 0.4522], ["Ga", 0.2331, 0.7916, 0.4637], ["Ga", 0.5636, 0.0169, 0.4498], ["Ga", 0.7474, 0.2645, 0.4412], ["Ga", 0.5263, 0.5603, 0.4649], ["Ga", 0.7613, 0.759, 0.4491], ["P", 0.1271, 0.3619, 0.4028], ["As", 0.393, 0.1106, 0.4068], ["P", 0.1153, 0.874, 0.4069], ["As", 0.3698, 0.6476, 0.4174], ["P", 0.6162, 0.3993, 0.4081], ["As", 0.8788, 0.1236, 0.4052], ["P", 0.64, 0.8746, 0.4011], ["As", 0.8839, 0.6111, 0.4106], ["Ga", 0.003, 0.2457, 0.3585], ["Ga", 0.2458, 0.9982, 0.3621], ["Ga", 0.0036, 0.7432, 0.3621], ["Ga", 0.2502, 0.5065, 0.3646], ["Ga", 0.5056, 0.2557, 0.3625], ["Ga", 0.7517, 0.0054, 0.3582], ["Ga", 0.501, 0.752, 0.3629], ["Ga", 0.7467, 0.5019, 0.3615], ["P", 0.125, 0.125, 0.3155], ["As", 0.375, 0.375, 0.3155], ["P", 0.125, 0.625, 0.3155], ["As", 0.375, 0.875, 0.3155], ["P", 0.625, 0.125, 0.3155], ["As", 0.875, 0.375, 0.3155], ["P", 0.625, 0.625, 0.3155], ["As", 0.875, 0.875, 0.3155], ["Ga", 0.0044, 0.0, 0.2704], ["Ga", 0.2456, 0.25, 0.2704], ["Ga", 0.0044, 0.5, 0.2704], ["Ga", 0.2456, 0.75, 0.2704], ["Ga", 0.5044, 0.0, 0.2704], ["Ga", 0.7456, 0.25, 0.2704], ["Ga", 0.5044, 0.5, 0.2704], ["Ga", 0.7456, 0.75, 0.2704], ["P", 0.125, 0.375, 0.2254], ["As", 0.375, 0.125, 0.2254], ["P", 0.125, 0.875, 0.2254], ["As", 0.375, 0.625, 0.2254], ["P", 0.625, 0.375, 0.2254], ["As", 0.875, 0.125, 0.2254], ["P", 0.625, 0.875, 0.2254], ["As", 0.875, 0.625, 0.2254], ["Ga", 0.0044, 0.25, 0.1803], ["Ga", 0.2456, 0.0, 0.1803], ["Ga", 0.0044, 0.75, 0.1803], ["Ga", 0.2456, 0.5, 0.1803], ["Ga", 0.5044, 0.25, 0.1803], ["Ga", 0.7456, 0.0, 0.1803], ["Ga", 0.5044, 0.75, 0.1803], ["Ga", 0.7456, 0.5, 0.1803], ["P", 0.125, 0.125, 0.1352], ["As", 0.375, 0.375, 0.1352], ["P", 0.125, 0.625, 0.1352], ["As", 0.375, 0.875, 0.1352], ["P", 0.625, 0.125, 0.1352], ["As", 0.875, 0.375, 0.1352], ["P", 0.625, 0.625, 0.1352], ["As", 0.875, 0.875, 0.1352], ["Ga", 0.0119, 1.0, 0.0913], ["Ga", 0.2484, 0.2436, 0.09], ["Ga", 0.0083, 0.4969, 0.0916], ["Ga", 0.2498, 0.7455, 0.0902], ["Ga", 0.5097, 0.9973, 0.0912], ["Ga", 0.7458, 0.2515, 0.0879], ["Ga", 0.5059, 0.5034, 0.0877], ["Ga", 0.7494, 0.7401, 0.0915], ["P", 0.1257, 0.3725, 0.0456], ["As", 0.3862, 0.1239, 0.0465], ["P", 0.1378, 0.8785, 0.0477], ["As", 0.3776, 0.6306, 0.0392], ["P", 0.6285, 0.3842, 0.0405], ["As", 0.885, 0.1235, 0.0458], ["P", 0.6283, 0.8637, 0.0489], ["As", 0.8832, 0.6196, 0.0459], ["Ga", 0.9833, 0.2729, 0.0012], ["Ga", 0.273, 0.9879, 0.0014], ["Ga", 0.9958, 0.7726, 0.0086], ["Ga", 0.2599, 0.4808, 0.0009], ["Ga", 0.4866, 0.269, 0.0008], ["Ga", 0.7657, 0.976, 0.0086], ["Ga", 0.492, 0.7839, 0.9975], ["Ga", 0.7714, 0.4943, 0.9953], ["O", 0.531, 0.6088, 0.6025], ["O", 0.0156, 0.1579, 0.7482], ["Al", 0.2261, 0.647, 0.6487], ["O", 0.7631, 0.114, 0.7437], ["O", 0.4544, 0.6453, 0.8409], ["Al", 0.2687, 0.2411, 0.8412], ["Al", 0.9081, 0.5084, 0.7478], ["Al", 0.6187, 0.1118, 0.9302], ["O", 0.4256, 0.2723, 0.8513], ["O", 0.7867, 0.4048, 0.7469], ["Sc", 0.9357, 0.8503, 0.921], ["Al", 0.0093, 0.9136, 0.7994], ["Al", 0.0187, 0.6512, 0.8297], ["Al", 0.5929, 0.8081, 0.5228], ["Al", 0.0729, 0.846, 0.6085], ["O", 0.1114, 0.9863, 0.5819], ["O", 0.5597, 0.9994, 0.8954], ["Al", 0.8369, 0.5518, 0.8948], ["N", 0.0557, 0.9082, 0.7413], ["O", 0.1794, 0.1694, 0.4929], ["Al", 0.6992, 0.7054, 0.707], ["O", 0.5398, 0.7283, 0.7125], ["Sc", 0.7767, 0.3963, 0.8138], ["O", 0.0387, 0.2497, 0.9378], ["Sc", 0.29, 0.9738, 0.6256], ["O", 0.2399, 0.1493, 0.7221], ["Al", 0.0827, 0.4195, 0.6753], ["Al", 0.1071, 0.0534, 0.7171], ["N", 0.7681, 0.6629, 0.6512], ["O", 0.1941, 0.1169, 0.8725], ["Al", 0.9306, 0.6133, 0.6612], ["O", 0.7785, 0.4089, 0.8801], ["O", 0.1128, 0.2784, 0.6513], ["N", 0.2244, 0.7882, 0.6154], ["Sc", 0.5808, 0.0463, 0.6478], ["O", 0.4923, 0.2319, 0.5351], ["Sc", 0.8055, 0.8419, 0.6185], ["Al", 0.2901, 0.7242, 0.5605], ["Al", 0.4009, 0.511, 0.6022], ["O", 0.749, 0.9927, 0.6436], ["O", 0.7492, 0.1446, 0.8987], ["Al", 0.1058, 0.1032, 0.9201], ["N", 0.8501, 0.8613, 0.4829], ["Al", 0.9453, 0.8163, 0.712], ["O", 0.6126, 0.1002, 0.5877], ["O", 0.6433, 0.159, 0.4688], ["Sc", 0.7056, 0.5765, 0.5967], ["Sc", 0.5006, 0.6512, 0.7758], ["Al", 0.6961, 0.9714, 0.7452], ["O", 0.9857, 0.4717, 0.9075], ["Sc", 0.2175, 0.7981, 0.7465], ["O", 0.9729, 0.8006, 0.6541], ["Al", 0.0586, 0.2939, 0.7749], ["O", 0.7675, 0.6031, 0.947], ["Al", 0.7774, 0.7777, 0.7844], ["O", 0.2341, 0.3404, 0.8882], ["O", 0.2583, 0.3927, 0.6971], ["O", 0.0679, 0.4406, 0.5095], ["O", 0.937, 0.6459, 0.7187], ["N", 0.5619, 0.971, 0.509], ["O", 0.6972, 0.6506, 0.7651], ["O", 0.0552, 0.2441, 0.558], ["Al", 0.1714, 0.3095, 0.5229], ["O", 0.2981, 0.3634, 0.4794], ["O", 0.6313, 0.6929, 0.4843], ["O", 0.5002, 0.4864, 0.5162], ["O", 0.2843, 0.9303, 0.4934], ["O", 0.8716, 0.2141, 0.6187], ["O", 0.5501, 0.9871, 0.7214], ["O", 0.8504, 0.3544, 0.9745], ["Sc", 0.855, 0.2826, 0.9126], ["Al", 0.2564, 0.9898, 0.8462], ["O", 0.1828, 0.7154, 0.5154], ["Sc", 0.7338, 0.991, 0.8585], ["Sc", 0.2922, 0.7273, 0.84], ["O", 0.9894, 0.0072, 0.9075], ["O", 0.1947, 0.3286, 0.7992], ["Al", 0.5179, 0.7709, 0.6014], ["O", 0.6565, 0.061, 0.9802], ["Al", 0.3993, 0.4769, 0.7004], ["O", 0.6865, 0.2395, 0.8086], ["O", 0.9292, 0.2785, 0.809], ["O", 0.8752, 0.8707, 0.9833], ["O", 0.8782, 0.4596, 0.5782], ["O", 0.5212, 0.2289, 0.9434], ["O", 0.7713, 0.1879, 0.5417], ["Al", 0.5728, 0.3434, 0.6481], ["O", 0.9248, 0.5335, 0.8054], ["Sc", 0.8995, 0.3145, 0.5369], ["O", 0.0426, 0.9769, 0.5045], ["O", 0.5866, 0.4486, 0.8162], ["O", 0.3223, 0.9207, 0.7133], ["O", 0.4554, 0.3609, 0.6113], ["N", 0.7872, 0.8423, 0.7265], ["Al", 0.4077, 0.9497, 0.5305], ["O", 0.5405, 0.4136, 0.6975], ["N", 0.261, 0.567, 0.5774], ["O", 0.3913, 0.9003, 0.9703], ["O", 0.3411, 0.8815, 0.877], ["Al", 0.8462, 0.3704, 0.6259], ["N", 0.3278, 0.0549, 0.5649], ["O", 0.0841, 0.564, 0.6442], ["O", 0.1512, 0.8892, 0.8244], ["O", 0.1682, 0.5094, 0.9515], ["O", 0.1901, 0.074, 0.9644], ["Al", 0.6865, 0.7221, 0.9163], ["O", 0.0492, 0.4225, 0.7365], ["Sc", 0.0956, 0.5838, 0.5523], ["O", 0.149, 0.6548, 0.7915], ["O", 0.5092, 0.4863, 0.9091], ["O", 0.9189, 0.4437, 0.6686], ["Al", 0.4567, 0.8937, 0.916], ["O", 0.321, 0.0871, 0.808], ["O", 0.4922, 0.2329, 0.761], ["Al", 0.389, 0.2062, 0.5829], ["Al", 0.5614, 0.5443, 0.8616], ["Al", 0.1835, 0.0321, 0.5264], ["Al", 0.4113, 0.3592, 0.5185], ["Sc", 0.3897, 0.0834, 0.7498], ["Al", 0.7756, 0.0999, 0.5931], ["Al", 0.1158, 0.3857, 0.9192], ["O", 0.9768, 0.7677, 0.5697], ["Sc", 0.4104, 0.3509, 0.9133], ["Al", 0.0742, 0.6154, 0.9186], ["O", 0.6224, 0.2103, 0.6724], ["O", 0.2085, 0.6567, 0.7079], ["Al", 0.4641, 0.861, 0.6978], ["Sc", 0.0433, 0.1427, 0.6125], ["O", 0.3644, 0.5666, 0.6555], ["N", 0.4375, 0.7912, 0.5491], ["O", 0.3667, 0.7758, 0.782], ["O", 0.9249, 0.7774, 0.8076], ["O", 0.8985, 0.0209, 0.8163], ["O", 0.5478, 0.7682, 0.938], ["Al", 0.878, 0.1454, 0.7815], ["O", 0.3576, 0.1622, 0.6417], ["O", 0.685, 0.9045, 0.8011], ["O", 0.7631, 0.8544, 0.8989], ["O", 0.362, 0.3666, 0.9792], ["O", 0.6716, 0.7791, 0.5746], ["Sc", 0.2088, 0.5154, 0.7583], ["O", 0.9383, 0.6764, 0.8844], ["O", 0.8643, 0.3512, 0.4741], ["O", 0.1533, 0.6413, 0.8704], ["O", 0.3861, 0.5263, 0.7543], ["Sc", 0.6559, 0.2726, 0.7327], ["Al", 0.9332, 0.8897, 0.5326], ["Al", 0.254, 0.24, 0.6755], ["N", 0.4759, 0.8877, 0.6398], ["Al", 0.5356, 0.2943, 0.8124], ["O", 0.8666, 0.9754, 0.5753], ["O", 0.6972, 0.6294, 0.8697], ["O", 0.057, 0.7374, 0.9544], ["Al", 0.619, 0.1349, 0.5276], ["O", 0.2938, 0.3195, 0.5589], ["O", 0.6957, 0.4117, 0.6246], ["O", 0.1153, 0.0348, 0.6605]]}, "structure_after_r2scan": {"lattice_angstrom": [[11.115, 0.0, 0.0], [0.0, 11.115, 0.0], [0.0, 0.0, 30.827]], "sites_fractional": [["Ga", 0.9544, 0.9608, 0.4495], ["Ga", 0.2497, 0.2391, 0.4426], ["Ga", 0.9831, 0.4453, 0.4505], ["Ga", 0.224, 0.7948, 0.4626], ["Ga", 0.5534, 0.017, 0.4483], ["Ga", 0.7389, 0.2639, 0.4404], ["Ga", 0.5206, 0.5588, 0.463], ["Ga", 0.7524, 0.7595, 0.4478], ["P", 0.1219, 0.3637, 0.4012], ["As", 0.3873, 0.1126, 0.4062], ["P", 0.1093, 0.8752, 0.4054], ["As", 0.3645, 0.6486, 0.4166], ["P", 0.6113, 0.4002, 0.4069], ["As", 0.8734, 0.1247, 0.405], ["P", 0.6334, 0.8752, 0.4001], ["As", 0.8785, 0.6116, 0.4105], ["Ga", 0.0005, 0.2436, 0.3581], ["Ga", 0.2433, 0.9976, 0.3618], ["Ga", 0.0006, 0.7411, 0.3616], ["Ga", 0.2488, 0.5067, 0.3643], ["Ga", 0.5042, 0.2547, 0.3621], ["Ga", 0.7492, 0.0039, 0.358], ["Ga", 0.4983, 0.7492, 0.3623], ["Ga", 0.745, 0.501, 0.361], ["P", 0.125, 0.125, 0.3155], ["As", 0.375, 0.375, 0.3155], ["P", 0.125, 0.625, 0.3155], ["As", 0.375, 0.875, 0.3155], ["P", 0.625, 0.125, 0.3155], ["As", 0.875, 0.375, 0.3155], ["P", 0.625, 0.625, 0.3155], ["As", 0.875, 0.875, 0.3155], ["Ga", 0.0044, 0.0, 0.2704], ["Ga", 0.2456, 0.25, 0.2704], ["Ga", 0.0044, 0.5, 0.2704], ["Ga", 0.2456, 0.75, 0.2704], ["Ga", 0.5044, 0.0, 0.2704], ["Ga", 0.7456, 0.25, 0.2704], ["Ga", 0.5044, 0.5, 0.2704], ["Ga", 0.7456, 0.75, 0.2704], ["P", 0.125, 0.375, 0.2254], ["As", 0.375, 0.125, 0.2254], ["P", 0.125, 0.875, 0.2254], ["As", 0.375, 0.625, 0.2254], ["P", 0.625, 0.375, 0.2254], ["As", 0.875, 0.125, 0.2254], ["P", 0.625, 0.875, 0.2254], ["As", 0.875, 0.625, 0.2254], ["Ga", 0.0044, 0.25, 0.1803], ["Ga", 0.2456, 0.0, 0.1803], ["Ga", 0.0044, 0.75, 0.1803], ["Ga", 0.2456, 0.5, 0.1803], ["Ga", 0.5044, 0.25, 0.1803], ["Ga", 0.7456, 0.0, 0.1803], ["Ga", 0.5044, 0.75, 0.1803], ["Ga", 0.7456, 0.5, 0.1803], ["P", 0.125, 0.125, 0.1352], ["As", 0.375, 0.375, 0.1352], ["P", 0.125, 0.625, 0.1352], ["As", 0.375, 0.875, 0.1352], ["P", 0.625, 0.125, 0.1352], ["As", 0.875, 0.375, 0.1352], ["P", 0.625, 0.625, 0.1352], ["As", 0.875, 0.875, 0.1352], ["Ga", 0.0092, 0.0024, 0.0908], ["Ga", 0.2473, 0.2439, 0.0898], ["Ga", 0.0071, 0.4977, 0.0913], ["Ga", 0.248, 0.7469, 0.0898], ["Ga", 0.5084, 0.9982, 0.091], ["Ga", 0.744, 0.2526, 0.0879], ["Ga", 0.504, 0.5053, 0.0875], ["Ga", 0.748, 0.7403, 0.0915], ["P", 0.123, 0.3719, 0.0451], ["As", 0.3843, 0.1242, 0.0458], ["P", 0.1345, 0.8799, 0.0471], ["As", 0.3746, 0.6317, 0.0381], ["P", 0.6263, 0.3853, 0.0404], ["As", 0.8799, 0.1237, 0.0445], ["P", 0.624, 0.8615, 0.0488], ["As", 0.8809, 0.6203, 0.0454], ["Ga", 0.9801, 0.2731, 0.0004], ["Ga", 0.2676, 0.9907, 0.0008], ["Ga", 0.991, 0.7746, 0.008], ["Ga", 0.2562, 0.4804, 0.0], ["Ga", 0.4837, 0.2712, 0.0005], ["Ga", 0.7593, 0.9741, 0.0082], ["Ga", 0.4869, 0.7871, 0.9958], ["Ga", 0.7677, 0.4965, 0.9948], ["O", 0.516, 0.6107, 0.6018], ["O", 0.0032, 0.1612, 0.7475], ["Al", 0.2105, 0.6541, 0.6512], ["O", 0.7537, 0.1198, 0.7411], ["O", 0.4487, 0.636, 0.8381], ["Al", 0.2654, 0.2403, 0.8401], ["Al", 0.9001, 0.5111, 0.748], ["Al", 0.6149, 0.1109, 0.9303], ["O", 0.4237, 0.2644, 0.8512], ["O", 0.7796, 0.4057, 0.7471], ["Sc", 0.9283, 0.8485, 0.9202], ["Al", 0.9993, 0.9195, 0.7983], ["Al", 0.0113, 0.6553, 0.8295], ["Al", 0.5792, 0.8078, 0.5214], ["Al", 0.0599, 0.8435, 0.6062], ["O", 0.0964, 0.9854, 0.5812], ["O", 0.5529, 0.0045, 0.8936], ["Al", 0.8312, 0.5525, 0.8945], ["N", 0.0454, 0.9121, 0.7397], ["O", 0.1691, 0.1716, 0.4901], ["Al", 0.6902, 0.7078, 0.706], ["O", 0.5304, 0.7312, 0.7101], ["Sc", 0.7757, 0.3957, 0.8147], ["O", 0.0343, 0.2492, 0.9359], ["Sc", 0.2756, 0.9747, 0.6247], ["O", 0.2318, 0.1523, 0.7215], ["Al", 0.072, 0.4204, 0.6747], ["Al", 0.0957, 0.0588, 0.7166], ["N", 0.7571, 0.6637, 0.6498], ["O", 0.1907, 0.1168, 0.8718], ["Al", 0.9172, 0.6106, 0.6605], ["O", 0.7742, 0.4091, 0.8805], ["O", 0.1038, 0.2817, 0.6493], ["N", 0.2116, 0.7866, 0.6138], ["Sc", 0.5671, 0.0497, 0.6464], ["O", 0.4795, 0.2317, 0.5334], ["Sc", 0.7932, 0.8435, 0.6173], ["Al", 0.2771, 0.724, 0.559], ["Al", 0.3846, 0.5137, 0.6013], ["O", 0.7356, 0.9953, 0.6414], ["O", 0.7485, 0.143, 0.9009], ["Al", 0.102, 0.102, 0.9193], ["N", 0.8437, 0.8615, 0.4803], ["Al", 0.9364, 0.8186, 0.7104], ["O", 0.5994, 0.1009, 0.5858], ["O", 0.6332, 0.1589, 0.467], ["Sc", 0.6909, 0.5794, 0.5953], ["Sc", 0.491, 0.6586, 0.7739], ["Al", 0.6886, 0.9762, 0.7431], ["O", 0.9818, 0.4721, 0.9064], ["Sc", 0.207, 0.8037, 0.7487], ["O", 0.9615, 0.8059, 0.6523], ["Al", 0.0523, 0.2934, 0.7743], ["O", 0.7619, 0.6054, 0.946], ["Al", 0.7687, 0.7825, 0.7832], ["O", 0.2305, 0.3422, 0.8863], ["O", 0.248, 0.3936, 0.6963], ["O", 0.0574, 0.4379, 0.5078], ["O", 0.9254, 0.6468, 0.7175], ["N", 0.5498, 0.9711, 0.5075], ["O", 0.6867, 0.6554, 0.7645], ["O", 0.0454, 0.2411, 0.5558], ["Al", 0.1615, 0.3098, 0.5209], ["O", 0.2892, 0.3665, 0.4783], ["O", 0.6213, 0.6946, 0.4825], ["O", 0.4986, 0.4829, 0.5139], ["O", 0.2732, 0.9344, 0.4916], ["O", 0.8601, 0.2151, 0.6164], ["O", 0.5425, 0.9891, 0.7187], ["O", 0.848, 0.3567, 0.9743], ["Sc", 0.8521, 0.2837, 0.9131], ["Al", 0.25, 0.9894, 0.8447], ["O", 0.1703, 0.7186, 0.5133], ["Sc", 0.7276, 0.9963, 0.8573], ["Sc", 0.2897, 0.7242, 0.8408], ["O", 0.9901, 0.0019, 0.906], ["O", 0.1901, 0.3279, 0.7978], ["Al", 0.5036, 0.7728, 0.6], ["O", 0.6436, 0.0483, 0.9792], ["Al", 0.387, 0.4803, 0.6987], ["O", 0.6968, 0.2244, 0.8125], ["O", 0.9265, 0.2827, 0.8096], ["O", 0.8696, 0.8705, 0.9825], ["O", 0.8673, 0.4595, 0.576], ["O", 0.5224, 0.2316, 0.9434], ["O", 0.7589, 0.1885, 0.5398], ["Al", 0.5598, 0.3472, 0.6458], ["O", 0.9177, 0.5366, 0.8051], ["Sc", 0.8891, 0.3134, 0.5352], ["O", 0.0315, 0.98, 0.5033], ["O", 0.5882, 0.4332, 0.8173], ["O", 0.3149, 0.9222, 0.7139], ["O", 0.442, 0.3647, 0.6094], ["N", 0.7782, 0.845, 0.7248], ["Al", 0.3947, 0.9517, 0.5293], ["O", 0.5278, 0.4161, 0.6955], ["N", 0.2503, 0.5644, 0.5723], ["O", 0.3847, 0.9023, 0.9691], ["O", 0.3358, 0.8823, 0.8756], ["Al", 0.8339, 0.3714, 0.6238], ["N", 0.3123, 0.0561, 0.5639], ["O", 0.0733, 0.5664, 0.6452], ["O", 0.1438, 0.8925, 0.8213], ["O", 0.1638, 0.5082, 0.9505], ["O", 0.1854, 0.0802, 0.9644], ["Al", 0.679, 0.7226, 0.9144], ["O", 0.04, 0.4242, 0.7359], ["Sc", 0.0854, 0.5831, 0.5491], ["O", 0.1427, 0.6551, 0.792], ["O", 0.5024, 0.4852, 0.9079], ["O", 0.9077, 0.4424, 0.6667], ["Al", 0.4507, 0.8984, 0.915], ["O", 0.3143, 0.0871, 0.8064], ["O", 0.4981, 0.2259, 0.7623], ["Al", 0.3767, 0.2068, 0.5814], ["Al", 0.5571, 0.5375, 0.8599], ["Al", 0.1711, 0.0358, 0.5246], ["Al", 0.4012, 0.3619, 0.5179], ["Sc", 0.3827, 0.0844, 0.7486], ["Al", 0.7625, 0.1004, 0.5913], ["Al", 0.1121, 0.3854, 0.9179], ["O", 0.9635, 0.7678, 0.5676], ["Sc", 0.4061, 0.3483, 0.9128], ["Al", 0.069, 0.615, 0.9184], ["O", 0.6118, 0.2148, 0.6698], ["O", 0.196, 0.6647, 0.709], ["Al", 0.4545, 0.8639, 0.6963], ["Sc", 0.0323, 0.1444, 0.6112], ["O", 0.3462, 0.5693, 0.6542], ["N", 0.4238, 0.7928, 0.5475], ["O", 0.3598, 0.7803, 0.7831], ["O", 0.9174, 0.7812, 0.8062], ["O", 0.8883, 0.0254, 0.8155], ["O", 0.5408, 0.7712, 0.9359], ["Al", 0.858, 0.1544, 0.7834], ["O", 0.3491, 0.1636, 0.6404], ["O", 0.677, 0.9105, 0.7991], ["O", 0.7564, 0.8544, 0.8963], ["O", 0.3575, 0.3654, 0.9785], ["O", 0.6578, 0.7785, 0.5733], ["Sc", 0.2005, 0.5155, 0.7588], ["O", 0.9313, 0.6765, 0.8834], ["O", 0.8557, 0.3512, 0.4724], ["O", 0.1468, 0.6461, 0.8704], ["O", 0.3765, 0.5327, 0.7521], ["Sc", 0.6482, 0.2777, 0.7292], ["Al", 0.9222, 0.891, 0.5309], ["Al", 0.2437, 0.2405, 0.6742], ["N", 0.4616, 0.8911, 0.6381], ["Al", 0.5419, 0.2786, 0.8146], ["O", 0.8506, 0.9749, 0.5728], ["O", 0.6901, 0.6266, 0.8686], ["O", 0.0499, 0.7361, 0.9539], ["Al", 0.6064, 0.1354, 0.5259], ["O", 0.2819, 0.3187, 0.5574], ["O", 0.6836, 0.4132, 0.6222], ["O", 0.1112, 0.0427, 0.6597]]}, "definitions": "The barrier for holes is the channel's valence edge less the insulator's, and that for electrons is the insulator's conduction edge less the channel's. By our own rule, the glass's valence edge passes over one filled level for every 20 anions, which in oxides usually puts it 0.2 to 0.7 eV under the highest, and with nitrogen can put it further. Its conduction edge passes over up to as many empty levels that are spread over fewer than ten atoms.", "run_times": ["r²SCAN and HSE06 on the channel's crystal in our DFT code (8 atoms): 49 s on 16 vCPUs (AMD EPYC).", "melt, quench and vibrations of the glass with PET-MAD, 6 runs (119 atoms): 2,479 to 2,746 s each on 4 vCPUs (AMD EPYC).", "r²SCAN relaxation of the glass in our DFT code, 6 runs (119 atoms): 122 to 340 s each on 16 vCPUs (AMD EPYC, Intel Xeon).", "levels of the glass in our DFT code, once with HSE06 and twice with dielectric-dependent PBE0, 6 runs (119 atoms): 233 to 469 s each on 16 vCPUs (AMD EPYC, Intel Xeon).", "melt and quench of the insulator on the channel with PET-MAD, 10 runs (245 atoms): 1,205 to 2,861 s each on 16 vCPUs (AMD EPYC).", "r²SCAN relaxation of the stack in our DFT code, 10 runs (245 atoms): 169 to 344 s each on 16 vCPUs (AMD EPYC, Intel Xeon)."]}